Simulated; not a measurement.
{"formula": "KAsBrF3", "space_group": "P-1", "property": "relaxed structure and formation energy", "method": {"name": "r²SCAN", "program": "dft", "known_error": "On oxides and halides in our tests, it missed measured formation enthalpies by 0.07 eV per atom and volumes by 1% on average. Its competing phases and elements may have used any of our builds. Put on one zero, their energies agreed within 0.13 meV per atom in nine of ten, but about one magnetic run in fifty ended in another state."}, "notes": ["The hull is built from a list of measured and predicted phases of these elements, in the same method. Most of those were relaxed by a learned potential and then loosely by DFT, which in a few left the potential's cell as it was.", "A label such as F1 counts that element's sites, in the structure's order.", "Our list of phases has no other structure of this formula, so none was compared.", "The gap of a halide in r²SCAN is typically 25 to 35% too narrow, by our tests."], "structure": {"cell": {"a": 4.582, "b": 7.473, "c": 8.328, "alpha": 111.59, "beta": 99.81, "gamma": 105.77}, "sites": [["K", "2i", 0.025, 0.3379, 0.1757], ["As", "2i", 0.3247, 0.1632, 0.7186], ["Br", "2i", 0.4438, 0.7702, 0.5845], ["F", "2i", 0.2656, 0.1299, 0.9148], ["F", "2i", 0.2609, 0.7382, 0.1764], ["F", "2i", 0.3433, 0.425, 0.8115]], "relaxed_in": "r²SCAN", "before_relaxation": {"source": "a calculated one from the Open Quantum Materials Database", "space_group": "P-1", "cell": {"a": 4.484, "b": 7.081, "c": 8.091, "alpha": 110.23, "beta": 99.33, "gamma": 105.88}, "sites": [["K", "2i", 0.0288, 0.33, 0.1671], ["As", "2i", 0.3127, 0.1512, 0.7084], ["Br", "2i", 0.4328, 0.7584, 0.5739], ["F", "2i", 0.2462, 0.0997, 0.9106], ["F", "2i", 0.2603, 0.7485, 0.1787], ["F", "2i", 0.3423, 0.4338, 0.8108]]}}, "values": {"formation_energy_eV_per_atom": -2.208, "energy_above_hull_meV_per_atom": 0, "cohesive_energy_eV_per_atom": 3.49, "band_gap_eV": 4.45, "gap_is_direct": false, "least_direct_gap_eV": 4.52, "density_g_per_cm3": 3.43, "volume_Å3_per_atom": 20.27, "magnetic_order": "none", "dimensions_of_bonding": 3, "is_polar": false, "nearest_neighbours_Å": {"As–F": 1.76, "K–F": 2.75, "As–Br": 2.97}, "neighbours": {"K": "7 F at 2.75 to 3.35 Å and 3 Br (1 at 3.31, 1 at 3.34 and 1 at 3.47 Å) [1 more F at 3.77 Å]", "As": "3 F (1 at 1.76 and 2 at 1.79 Å) and 2 Br at 2.97 and 3.05 Å [AsF₃ trigonal pyramid]", "Br": "2 As at 2.97 and 3.05 Å and 3 K (1 at 3.31, 1 at 3.34 and 1 at 3.47 Å)", "F1": "1 As at 1.79 Å and 3 K (1 at 2.76, 1 at 3.12 and 1 at 3.35 Å)", "F2": "1 As at 1.76 Å and 2 K at 2.77 and 2.89 Å", "F3": "1 As at 1.79 Å and 2 K at 2.75 and 2.91 Å"}, "shortest_distances_of_other_pairs_Å": {"K–As": 3.77}, "lowest_mixture_of_other_formulas": [{"formula": "KAs4F13", "space_group": "I-4", "share_of_atoms": 0.692, "formation_energy_eV_per_atom": -2.388, "structure_is_by_analogy": true}, {"formula": "KBr", "space_group": "Fm-3m", "share_of_atoms": 0.218, "formation_energy_eV_per_atom": -1.988, "structure_is_from": "the Materials Project"}, {"formula": "K3As2Br9", "space_group": "P6_3/m", "share_of_atoms": 0.09, "formation_energy_eV_per_atom": -1.144, "structure_is_by_analogy": true}], "energy_above_that_mixture_meV_per_atom": -19}, "notes_on_the_results": {"notes": ["DFT reaches this structure both by itself and after a learned potential has taken the relaxation's first steps. No distortion of lower symmetry was looked for, except any that an order of spins or orbitals brings, so the crystal may be unstable against one.", "Through its 2 Br and 3 F, As shares an edge with 1 As. That count leaves out K.", "The formation energy is relative to bcc K, black As (not its usual form), solid Br₂ and F₂ molecules.", "No moments survive from a start with parallel spins.", "The band gap is indirect, from the zone-boundary point k = (0, 0, 0.5) to the zone-boundary point k = (0, 0.5, −0.5). The least direct gap lies at the zone-boundary point k = (0, 0.5, −0.5). Here k is in the reciprocal axes of the conventional cell."]}, "run_times": {"relaxation_and_ground_state": ["The learned potential PET-MAD, first guess at the structure, which DFT may not use (12 atoms): 13 s on 4 vCPUs (AMD EPYC).", "r²SCAN single point (12 atoms, 45 k-points, spin-polarised): 17 s on 4 vCPUs (Intel Xeon).", "r²SCAN single point (12 atoms, 60 k-points, spin-polarised): 9 s on 16 vCPUs (Intel Xeon).", "r²SCAN relaxation, 4 runs (12 atoms): from 5 s (36 k-points, 5 steps) to 12 s (200 k-points, 2 steps) on 16 vCPUs (AMD EPYC), summing to 35 s.", "r²SCAN single point with band energies (12 atoms, 45 k-points, bands at 185 k-points): 6 s on 16 vCPUs (AMD EPYC).", "r²SCAN single point with band energies (12 atoms, 45 k-points, bands at 29 k-points): 22 s on 4 vCPUs (Intel Xeon).", "Together these used 17 vCPU-minutes."]}}